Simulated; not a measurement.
{"material": "amorphous SiO₂/largely crystalline HfO₂ with an oxide layer of 75% W and 25% Y", "family": "dipole layers between amorphous silica and largely crystalline hafnia", "design": {"dopant": "Y", "codopant": "W", "share": 75}, "added_cations_1e14_per_cm2": {"W": 5.44, "Y": 1.81}, "method": "Learned potentials made this structure. NEP89 quenched the two films, and PET-MAD relaxed them, and then, with every mass set to 25 u, melted the middle of the stack at 5000 K, held it at 3200 K for 4.5 ps, cooled it to 1400 K in 9 ps and then to 100 K, and relaxed it. r²SCAN at 500 eV (PAW, Γ point, dipole correction) then relaxed it for up to 12 steps, towards 0.12 eV/Å. Atoms tagged 0 stayed where the potentials put them, and those tagged 2 moved as one body. The undoped stacks' and crystalline oxides' values were calculated beforehand in the DFT code, with the same PAW files. A threshold shift is the vacuum step of a blank, which is the same stack with a layer of HfO₂, less this stack's.", "check_against_measurements": "This method missed its check: for six elements, differences between mean shifts were 0.32 V off, where 0.25 was allowed and predicting no change gives 0.44. That supports a large change's direction, and not its size. The other quantities are unchecked. No measured shift was compared for W. Measured with Y alone, in other stacks: −0.14 V for 0.1 nm of its oxide, and −0.22 V for 0.7 nm (Zheng et al., IEEE Transactions on Electron Devices, 2022).", "limits": "There is no silicon channel, gate metal or fixed charge, and the layer was put at the interface by hand. The potentials have no explicit long-range electrostatics. PET-MAD's energies favour large dipoles more than r²SCAN's do, so it probably exaggerates differences between layers. The slab's free faces can set its gap. The melt's height is fixed by an assumed volume for each oxide, which the added thickness mostly repeats.", "note": "This is one small glass. Its step scatters from glass to glass by 0.6 to 1.2 V, depending on the layer, so only the mean of many is a prediction. A state's shares are as the DFT code divides it among the atoms, and another division would give other shares.", "zero_of_the_shifts": "The blank only adds HfO₂ to HfO₂, which should shift nothing, yet its vacuum step lies 0.26 ± 0.05 V from that of the stack with no layer, for an unknown cause. So the zero of these shifts is unsure by about that much, and those from the blank were mostly more negative than the measured ones. This layer's mean shift is negative from the blank and positive from the stack with no layer, so the calculation doesn't show which way it moves a threshold.", "threshold_shift_of_all_cells_V": {"mean": -0.235, "standard_error": 0.076, "cells": 127, "mean_from_the_stack_with_no_layer": 0.027}, "r2SCAN": {"vacuum_step_hafnia_less_silica_eV": -1.502, "slab_gap_eV": 2.532, "highest_filled_state_shares": {"Si": 0.0, "O": 0.95, "Hf": 0.05, "W": 0.0, "Y": 0.0}, "lowest_empty_state_shares": {"Si": 0.01, "O": 0.37, "Hf": 0.03, "W": 0.58, "Y": 0.01}, "threshold_shift_V": -0.803, "largest_force_left_eV_per_angstrom": 0.831, "dopants": {"W": {"effective_coordination_number": 4.66, "oxygen_bond_angstrom": 1.846, "share_of_its_oxygens_on_Si": 0.17, "share_of_its_oxygens_on_Hf": 0.62}, "Y": {"effective_coordination_number": 5.41, "oxygen_bond_angstrom": 2.277, "share_of_its_oxygens_on_Si": 0.38, "share_of_its_oxygens_on_Hf": 0.31}}, "Si_O_Si_bridges": 42, "oxygens_on_one_Si": 12, "O_O_bonds": 0}, "structure_from_the_learned_potentials": {"cell_angstrom": [10.5, 10.5, 30.0], "elements": "Si O Si Si Si O O Si O O Si O O O O O Si O Si O O O O Si O Si Si O O O O Si O O O Si Si Si O O O Si Si Si Si O Si O O O O O O Si O O Si O O O O O O O O O Si O O Si O O Hf Hf O O O O Hf O Hf O O O O O O O Hf O O O O Hf Hf O O O Hf Hf O O Hf Hf O O O Hf O O O O O O O Hf Hf O Hf O O O O O O O O Hf O Hf O Hf Hf O O Hf O Hf O Hf O Hf Hf O W O W O O O O W W O Y O O O Y O O O O O O O O O W W O O O", "tags": "00010100000110000111010101100011010000111011011010101100001101001110101121222121112211121121222212212221221122112221221111221112121121122122111111111111111111111111111111111", "positions_angstrom": [[4.517, 4.554, 6.006], [3.075, 4.313, 6.699], [4.161, 9.939, 6.023], [7.215, 8.192, 12.148], [8.043, 7.101, 6.089], [4.159, 0.592, 10.075], [4.951, 3.144, 5.349], [3.866, 0.668, 8.504], [1.1, 3.578, 8.366], [8.564, 9.489, 8.455], [5.426, 1.963, 6.366], [9.92, 9.871, 10.915], [3.477, 1.314, 12.553], [9.339, 2.092, 8.094], [1.422, 2.11, 6.259], [8.844, 5.83, 5.492], [1.598, 0.598, 6.839], [6.22, 8.674, 13.415], [3.458, 0.142, 11.48], [7.411, 9.246, 10.92], [9.036, 8.365, 6.151], [5.065, 4.766, 11.786], [6.899, 2.22, 6.932], [9.78, 7.038, 11.584], [2.257, 0.732, 8.318], [6.229, 5.479, 10.94], [8.791, 9.082, 10.021], [7.51, 6.721, 7.586], [4.508, 1.939, 7.72], [8.569, 0.456, 6.197], [0.666, 9.174, 16.316], [0.092, 8.694, 14.824], [5.689, 4.797, 7.113], [0.914, 3.788, 14.95], [2.621, 10.382, 5.804], [6.006, 6.187, 7.885], [9.541, 4.578, 6.208], [8.461, 1.982, 6.713], [5.808, 5.831, 9.432], [7.536, 4.527, 11.054], [9.192, 7.479, 10.11], [9.264, 9.726, 6.987], [4.034, 5.255, 12.944], [3.646, 6.975, 17.254], [1.624, 3.633, 6.813], [1.924, 10.159, 11.239], [0.682, 9.385, 11.882], [5.227, 0.574, 5.551], [6.439, 6.907, 11.62], [0.638, 4.596, 5.948], [2.604, 4.642, 12.677], [5.017, 7.252, 7.164], [0.631, 9.588, 13.505], [4.536, 8.413, 13.226], [9.304, 4.631, 7.841], [4.519, 5.859, 5.015], [5.155, 7.275, 5.538], [0.322, 10.137, 7.032], [8.676, 7.678, 12.622], [4.235, 9.251, 11.899], [6.736, 7.377, 5.154], [0.719, 7.75, 11.718], [4.384, 8.617, 5.116], [4.37, 9.854, 7.663], [9.866, 5.464, 11.87], [9.794, 3.42, 10.289], [9.037, 4.139, 11.497], [8.979, 3.137, 5.691], [3.52, 8.572, 16.916], [10.008, 3.449, 8.726], [4.434, 4.394, 14.366], [9.131, 3.034, 12.695], [3.706, 2.987, 23.465], [1.901, 7.153, 20.75], [8.949, 1.576, 22.98], [3.708, 1.615, 24.939], [1.959, 4.105, 23.163], [3.991, 4.48, 18.171], [0.207, 2.991, 23.46], [0.784, 5.816, 19.901], [5.597, 1.06, 20.927], [2.206, 3.125, 19.53], [5.455, 1.577, 22.979], [3.704, 6.875, 24.91], [2.153, 0.924, 15.254], [0.162, 7.972, 21.34], [8.882, 9.464, 19.779], [1.961, 9.362, 23.151], [5.457, 7.139, 20.633], [8.499, 9.865, 17.373], [7.207, 4.436, 24.983], [7.176, 2.684, 21.35], [3.703, 4.433, 24.985], [0.21, 8.245, 23.431], [5.455, 5.583, 24.549], [8.955, 4.102, 23.168], [7.208, 5.064, 17.924], [3.712, 9.671, 24.969], [8.959, 0.321, 24.557], [0.707, 5.536, 15.873], [5.454, 4.103, 23.173], [0.209, 4.436, 24.978], [7.209, 8.242, 23.435], [0.016, 4.033, 19.624], [0.206, 6.875, 24.903], [5.452, 6.83, 22.957], [7.078, 0.858, 19.293], [8.961, 7.259, 20.513], [5.464, 9.36, 23.154], [1.959, 6.835, 22.953], [3.505, 0.399, 20.416], [5.375, 2.754, 19.513], [7.204, 1.617, 24.94], [0.211, 9.673, 24.969], [0.208, 1.616, 24.93], [8.787, 1.046, 20.886], [3.711, 8.243, 23.433], [7.204, 6.876, 24.912], [7.221, 3.828, 19.659], [3.792, 2.744, 21.405], [7.099, 7.593, 18.973], [7.217, 7.741, 21.385], [8.951, 6.832, 22.954], [7.213, 9.672, 24.974], [1.713, 8.716, 19.249], [3.028, 3.094, 16.214], [0.339, 2.986, 21.328], [1.958, 5.583, 24.542], [5.705, 5.152, 20.306], [7.204, 2.989, 23.466], [3.272, 5.428, 20.778], [3.629, 9.389, 19.003], [8.956, 5.583, 24.544], [9.522, 7.392, 18.393], [4.777, 6.124, 16.429], [5.462, 0.321, 24.558], [1.962, 1.579, 22.978], [1.013, 2.297, 16.651], [8.959, 9.36, 23.152], [1.962, 0.321, 24.555], [8.923, 2.683, 19.432], [1.841, 1.516, 20.9], [10.493, 9.538, 18.174], [3.717, 8.079, 21.254], [4.465, 4.227, 16.316], [7.192, 0.124, 21.632], [8.658, 2.431, 14.403], [7.488, 1.127, 14.265], [4.198, 6.841, 13.19], [7.187, 7.444, 16.24], [9.875, 1.755, 15.567], [7.164, 9.629, 18.703], [3.458, 10.303, 15.84], [5.528, 9.411, 19.901], [2.687, 2.826, 13.811], [4.934, 0.559, 15.384], [3.66, 9.004, 14.443], [0.245, 0.425, 20.787], [7.206, 9.667, 15.42], [9.302, 5.757, 16.348], [4.076, 7.234, 18.84], [0.597, 0.921, 18.031], [8.733, 5.226, 20.156], [5.792, 3.216, 16.572], [3.373, 0.354, 17.612], [6.007, 9.585, 17.342], [7.871, 3.758, 15.107], [2.261, 6.212, 16.927], [8.085, 6.545, 17.423], [3.887, 3.969, 19.935], [0.557, 7.124, 14.692], [0.432, 3.94, 17.599], [9.029, 8.975, 14.847]]}, "structure_after_r2SCAN": {"cell_angstrom": [10.5, 10.5, 30.0], "elements": "Si O Si Si Si O O Si O O Si O O O O O Si O Si O O O O Si O Si Si O O O O Si O O O Si Si Si O O O Si Si Si Si O Si O O O O O O Si O O Si O O O O O O O O O Si O O Si O O Hf Hf O O O O Hf O Hf O O O O O O O Hf O O O O Hf Hf O O O Hf Hf O O Hf Hf O O O Hf O O O O O O O Hf Hf O Hf O O O O O O O O Hf O Hf O Hf Hf O O Hf O Hf O Hf O Hf Hf O W O W O O O O W W O Y O O O Y O O O O O O O O O W W O O O", "tags": "00010100000110000111010101100011010000111011011010101100001101001110101121222121112211121121222212212221221122112221221111221112121121122122111111111111111111111111111111111", "positions_angstrom": [[4.517, 4.554, 6.006], [3.075, 4.313, 6.699], [4.161, 9.939, 6.023], [7.35, 8.384, 12.119], [8.043, 7.101, 6.089], [4.179, 0.763, 10.066], [4.951, 3.144, 5.349], [3.866, 0.668, 8.504], [1.1, 3.578, 8.366], [8.564, 9.489, 8.455], [5.426, 1.963, 6.366], [10.031, 10.066, 10.836], [3.268, 1.867, 12.4], [9.339, 2.092, 8.094], [1.422, 2.11, 6.259], [8.844, 5.83, 5.492], [1.598, 0.598, 6.839], [6.402, 8.963, 13.329], [3.426, 0.561, 11.5], [7.563, 9.465, 10.931], [9.036, 8.365, 6.151], [5.023, 5.2, 11.875], [6.899, 2.22, 6.932], [9.916, 7.204, 11.564], [2.257, 0.732, 8.318], [6.253, 5.718, 10.973], [8.896, 9.233, 10.012], [7.51, 6.721, 7.586], [4.508, 1.939, 7.72], [8.569, 0.456, 6.197], [0.179, 9.736, 16.258], [-0.204, 9.207, 14.726], [5.689, 4.797, 7.113], [0.59, 4.132, 14.848], [2.621, 10.382, 5.804], [6.006, 6.187, 7.885], [9.541, 4.578, 6.208], [8.461, 1.982, 6.713], [5.812, 5.865, 9.441], [7.563, 4.778, 11.203], [9.332, 7.651, 10.102], [9.264, 9.726, 6.987], [4.009, 5.82, 12.978], [3.223, 7.736, 17.146], [1.624, 3.633, 6.813], [1.987, 10.381, 11.233], [0.741, 9.625, 11.871], [5.227, 0.574, 5.551], [6.481, 7.205, 11.494], [0.638, 4.596, 5.948], [2.557, 5.223, 12.77], [5.017, 7.252, 7.164], [0.642, 9.927, 13.472], [4.729, 8.918, 13.359], [9.304, 4.631, 7.841], [4.519, 5.859, 5.015], [5.155, 7.275, 5.538], [0.322, 10.137, 7.032], [8.758, 7.743, 12.599], [4.295, 9.856, 12.164], [6.736, 7.377, 5.154], [0.811, 7.987, 11.777], [4.384, 8.617, 5.116], [4.37, 9.854, 7.663], [10.047, 5.621, 11.713], [9.701, 3.489, 10.278], [9.095, 4.338, 11.493], [8.979, 3.137, 5.691], [3.023, 9.351, 16.861], [10.008, 3.449, 8.726], [4.441, 5.031, 14.399], [9.295, 3.368, 12.782], [3.192, 3.86, 23.317], [1.402, 7.904, 20.639], [8.435, 2.449, 22.832], [3.194, 2.488, 24.792], [1.445, 4.978, 23.015], [3.626, 5.31, 18.082], [-0.307, 3.863, 23.312], [0.398, 6.546, 19.716], [5.062, 1.926, 20.791], [1.832, 3.882, 19.339], [4.941, 2.449, 22.831], [3.19, 7.748, 24.762], [2.218, 1.398, 15.311], [-0.338, 8.76, 21.205], [8.33, 10.403, 19.673], [1.447, 10.235, 23.003], [4.942, 7.924, 20.519], [8.106, 10.602, 17.223], [6.693, 5.308, 24.836], [6.691, 3.529, 21.194], [3.189, 5.306, 24.837], [-0.304, 9.118, 23.283], [4.941, 6.456, 24.401], [8.441, 4.975, 23.02], [6.716, 5.926, 17.785], [3.198, 10.544, 24.821], [8.446, 1.193, 24.409], [0.396, 5.97, 15.811], [4.94, 4.976, 23.025], [-0.305, 5.308, 24.83], [6.695, 9.114, 23.288], [-0.456, 4.827, 19.41], [-0.308, 7.748, 24.755], [4.938, 7.703, 22.809], [6.489, 1.663, 19.056], [8.438, 8.101, 20.459], [4.95, 10.232, 23.006], [1.445, 7.708, 22.805], [3.022, 1.167, 20.38], [4.888, 3.565, 19.394], [6.69, 2.49, 24.793], [-0.303, 10.546, 24.821], [-0.305, 2.489, 24.782], [8.26, 1.866, 20.77], [3.197, 9.115, 23.285], [6.69, 7.748, 24.764], [6.739, 4.628, 19.463], [3.314, 3.552, 21.274], [6.708, 8.412, 18.816], [6.68, 8.595, 21.247], [8.437, 7.704, 22.806], [6.699, 10.545, 24.827], [1.229, 9.408, 19.168], [2.849, 3.835, 16.14], [-0.094, 3.856, 21.121], [1.444, 6.456, 24.394], [5.286, 5.957, 20.191], [6.69, 3.862, 23.318], [2.862, 6.243, 20.719], [3.113, 10.145, 18.986], [8.442, 6.456, 24.396], [9.142, 8.317, 18.469], [4.416, 6.925, 16.347], [4.948, 1.194, 24.41], [1.448, 2.452, 22.83], [1.052, 2.798, 16.811], [8.445, 10.233, 23.004], [1.448, 1.194, 24.407], [8.436, 3.469, 19.271], [1.301, 2.278, 20.73], [10.077, 10.207, 18.056], [3.207, 8.928, 21.084], [4.281, 4.987, 16.297], [6.638, 0.972, 21.47], [8.984, 3.076, 14.61], [7.616, 1.978, 14.499], [4.171, 7.415, 13.228], [7.114, 8.135, 16.05], [9.94, 2.099, 15.858], [6.704, 10.449, 18.511], [3.694, 11.075, 15.935], [5.071, 10.124, 19.656], [2.573, 3.336, 13.772], [4.907, 1.61, 15.254], [4.406, 9.632, 14.76], [-0.309, 1.24, 20.909], [7.011, 10.384, 15.169], [9.215, 6.445, 16.803], [3.619, 7.977, 18.741], [0.624, 1.51, 18.289], [8.279, 6.08, 19.904], [5.601, 3.988, 16.658], [3.432, 1.215, 17.648], [5.628, 10.343, 17.032], [8.324, 4.507, 15.268], [1.9, 6.873, 16.76], [7.765, 7.34, 17.445], [3.424, 4.778, 19.83], [0.11, 7.59, 14.709], [0.208, 4.472, 17.48], [8.803, 9.686, 14.46]]}, "run_times": ["melt and quench of 2 cells with the learned potential PET-MAD, 64 runs (173 atoms): 2,105 to 6,368 s each on 4 vCPUs (AMD EPYC, Intel Xeon).", "r²SCAN relaxation, 128 runs (173 atoms): 142 to 796 s each on 16 vCPUs (AMD EPYC, Intel Xeon).", "HSE06 single point, 4 runs (173 atoms): 520 to 941 s each on 16 vCPUs (AMD EPYC, Intel Xeon)."]}